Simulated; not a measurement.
{"formula": "In2Se3", "space_group": "Imm2", "property": "point defect", "of": {"defect": "O on Se's site", "site": ["Se", "4d", 0, 0.3473, 0.2102]}, "method": {"name": "r²SCAN+rVV10 supercell at one k-point, searched from several starting structures in PBEsol, corrected for its size, and set against HSE06's band edges", "program": "VASP 6.6.1, with our DFT code for the band edges and the permittivity, and pydefect 0.10.1 for the correction", "known_error": "This sort of defect wasn't checked systematically, but donors' levels deeper than 0.1 eV were 0.4 eV from measured ones on average, and anion vacancies' 0.6 eV, and localised holes were up to 0.8 eV too deep; formation energies were 0.5 eV off for Schottky and Frenkel pairs, nearly all in halides, and a like calculation of neutral oxygen vacancies was 0.8 eV off."}, "notes": ["Charges from +2 to −2 were calculated, in a supercell of 50 atoms whose images lie 12.3 Å apart. There, at one mean-value k-point, away from Γ, VASP relaxed 19 defect structures with PBEsol, and then, with r²SCAN+rVV10, the best at each charge that the defect held. A relaxation stops, often at its first step in the second functional, once it is predicted to gain under 4 meV more in the first or 8 meV in the second, and that gain is counted. One that runs out of steps may have up to 50 meV left. The size correction (after Kumagai and Oba) uses a static permittivity of 9.5 to 16.2 by axis. Of two sites it is on the one that is lowest at a charge of 0, by 0.11 eV in PBEsol. Its other charges were started only there, and on another site its levels may differ.", "O₂ is taken as no richer than at 1000 K and 1 bar, and all else is at 0 K."], "caution": "Some of these results are doubtful; see the notes after them.", "values": {"host_band_gap_eV": 1.13, "stable_charges": [1, 0], "transition_levels": [{"charges": "+1/0", "above_valence_band_eV": 0.18, "below_conduction_band_eV": 0.95, "kind": "hole localised at the defect"}], "formation_energy_with_fermi_level_at_valence_band_top_eV": {"+1": 0.86, "0": 1.05, "-1": 2.8}, "formation_energy_with_fermi_level_in_mid_gap_eV": 1.05, "growth_for_these_energies": {"favours_the_defect": "most", "chemical_potentials_from_elements_at_0_K_eV": {"O": -2.65, "Se": -0.57}, "in_equilibrium_with": ["solid In₂O₃ from the Materials Project"]}, "unpaired_electrons": {"+1": 1, "0": 0}, "capture_of_a_carrier": {"charge_before": 1, "captures": "electron", "zero_phonon_line_eV": 0.95, "relaxation_energy_eV": 0.55, "mean_phonon_energy_meV": 18, "huang_rhys_factor": 30.0, "classical_barrier_to_nonradiative_capture_eV": 0.07, "emission_peak_if_radiative_eV": null, "emission_width_at_300_K_eV": null}}, "structure": {"cell": {"a": 4.084, "b": 12.31, "c": 5.777}, "sites": [["In", "4d", 0, 0.1584, 0], ["Se", "2a", 0, 0, 0.2767], ["Se", "4d", 0, 0.3473, 0.2102]], "relaxed_in": "r²SCAN+rVV10", "starting_structure": "a guess, made by putting other elements into another crystal's structure, and relaxing or resizing it with learned potentials"}, "ground_state": {"method": "r²SCAN+rVV10", "program": "our DFT code", "energy_above_hull_meV_per_atom": 14, "magnetic_order": "none"}, "notes_on_the_results": {"notes": ["Aligned by the mean electrostatic potential, HSE06's valence-band top lies 0.32 eV below r²SCAN+rVV10's, and its conduction-band bottom 0.19 eV above r²SCAN+rVV10's, whose gap is 0.62 eV with the supercell's settings. Unless it is said below, a deep level stays put while those edges move, so its depth changes by that edge's shift.", "At the level (+1/0) the hole is localised on a pair of Se that were 3.90 Å apart. Its energy is taken from the orbital that it empties, in the distorted cell with that orbital filled, since r²SCAN would spread it out, and moves with the valence-band top from r²SCAN to HSE06.", "At a charge of 0, it has 3 In at 2.16 Å, where Se had 3 In at 2.64 Å, and lies 0.8 Å off the site. At a charge of +1 the defect has the localised hole. It is shared by two Se, which close from 3.90 to 3.20 Å and hold 41% and 39% of its orbital.", "At a charge of +1 the defect can capture an electron from the conduction-band bottom, which frees 0.95 eV. The atoms then move, by 6.2 amu^½ Å in mass-weighted distance, and give 0.55 eV to phonons, so the emission peaks at 0.40 eV. Of that relaxation, 0.08 eV is the correction for the cell's size, mostly for the ions' polarisation beyond it. The motion and its forces are only those within the cell. By the forces that set off that motion, the phonons' mean energy is 18 meV, and so the Huang–Rhys factor is 30. That makes the band 0.24 eV wide at half its height in the cold, and 0.41 eV at 300 K. The two states' parabolas cross 0.07 eV up, which is the classical barrier to capture without light. Any error in HSE06's gap passes into these energies. Stiff modes rule the phonons' mean energy, so the Huang–Rhys factor is a lower bound. By these energies so much of what the capture frees goes to phonons that it would hardly give light, so its peak and width are only for information. In our tests in GaN, this method's emission peaks were 0.15 to 0.9 eV too low.", "With the Fermi level at the valence-band top, the formation energy is 2.14 eV at a charge of +2 and 4.78 eV at −2. By these runs those charges are never stable, and in a larger cell the defect may not keep them.", "At a charge of −1, where it isn't stable, the last carriers may be the band's own, which only so small a cell holds near the defect. An electron that might trap itself beside it wasn't sought. Only the nearest neighbours are listed, so longer bonds may be left out.", "The remaining notes are on the crystal's structure and ground state.", "The crystal lies 14 meV per atom above another structure of this formula, one built by analogy with a form of In₂S₃, in space group I4_1/amd.", "Another structure of this formula, a measured one (COD 2106380) in space group P6_1, lies 10 meV per atom below the crystal.", "At its size, the gap in r²SCAN+rVV10 is typically 20 to 40% too narrow, by our tests, and can be under half the real one."]}, "run_times": {"this_property": ["Our DFT code, r²SCAN single point, 2 runs (5 atoms): 4 s (64 k-points) and 12 s (243 k-points) on 4 vCPUs.", "Our DFT code, r²SCAN single point with band energies, 2 runs (5 atoms, 144 k-points): 8 s (bands at 8 k-points) and 21 s (bands at 163 k-points) on 4 vCPUs.", "Our DFT code, HSE06 single point with band energies (5 atoms, 135 k-points, bands at 1 k-point): 65 s on 16 vCPUs (Intel Xeon).", "Our DFT code, r²SCAN single point with band energies (5 atoms, 135 k-points, bands at 4 k-points): 9 s on 4 vCPUs (Intel Xeon).", "Our DFT code, r²SCAN DFPT Γ-point phonons, permittivity and Born charges with their ground state (5 atoms, 243 k-points, further k-points of its own for the field's response): 67 s on 16 vCPUs (Intel Xeon).", "pydefect, finite-size charge corrections, 21 runs: 2 to 3 s each on 4 vCPUs, summing to 48 s.", "Its runs, timed or not, include those on the perfect crystal, and any on an element, but not those behind its hull of competing phases."]}}